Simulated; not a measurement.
{"formula": "NaMoH2F8", "space_group": "Cccm", "property": "relaxed structure and formation energy", "method": {"name": "r²SCAN+U (U = 2.7 eV on Mo)", "program": "dft", "known_error": "On oxides and halides with a U in our tests, it missed measured formation enthalpies by 0.03 eV per atom and volumes by 1% on average. Its competing phases and elements may have used any of our builds. Put on one zero, their energies agreed within 0.13 meV per atom in nine of ten, but about one magnetic run in fifty ended in another state."}, "notes": ["The hull is built from a list of measured and predicted phases of these elements, in the same method. Most of those were relaxed by a learned potential and then loosely by DFT, which in a few left the potential's cell as it was.", "The energies of the metals with a U, and of O₂, F₂ and Cl₂, each have a shift that is fitted to measured formation enthalpies.", "In our tests on fluorides of Cr and Co, the method favoured the metal's higher valence by about 0.2 eV per metal atom, which bears on the energy above the hull.", "A label such as F1 counts that element's sites, in the structure's order.", "The formation energy is relative to bcc Na, Mo's fitted energy, H₂ molecules and F₂'s fitted energy.", "Our list of phases has no other structure of this formula, so none was compared.", "The gap in r²SCAN+U may be too narrow, but a U on Mo or W can also open a gap in a crystal that is really a metal.", "r²SCAN+U can choose the wrong magnetic order, or give one to a crystal that really has none.", "A U can give moments to a compound with one d electron that really has none, as it does the metal SrVO₃, and VO₂, whose ions really pair."], "caution": "Some of these results are doubtful; see the notes after them.", "values": {"formation_energy_eV_per_atom": -2.427, "energy_above_hull_meV_per_atom": 0, "band_gap_eV": 1.79, "gap_is_direct": true, "least_direct_gap_eV": 1.79, "density_g_per_cm3": 2.89, "volume_Å3_per_atom": 13.05, "magnetic_order": "antiferromagnetic", "kind_of_order_is_decided_in_this_method": false, "net_moment_μB_per_formula_unit": 0.0, "dimensions_of_bonding": 3, "is_polar": false, "nearest_neighbours_Å": {"H–F": 0.95, "Mo–F": 1.87, "Na–F": 2.35}, "neighbours": {"Na": "8 F (4 at 2.35 and 4 at 2.43 Å) [NaF₈ square antiprism]", "Mo": "6 F (4 at 1.87 and 2 at 1.92 Å) [MoF₆ octahedron]", "H": "1 F at 0.95 Å, facing 1 F at 1.58 Å (F–H···F 177°)", "F1": "1 H at 1.58 Å (bonded to another atom) and 1 Mo at 1.92 Å", "F2": "1 H at 0.95 Å and 2 Na at 2.43 Å (Na–F–Na 110°)", "F3": "1 Mo at 1.87 Å and 1 Na at 2.35 Å"}, "shortest_distances_of_other_pairs_Å": {"Na–Na": 3.98}, "lowest_mixture_of_other_formulas": [{"formula": "NaMoF6", "space_group": "Fm-3m", "share_of_atoms": 0.667, "formation_energy_eV_per_atom": -2.802, "structure_is_from": "the Materials Project"}, {"formula": "HF", "space_group": "Cmc2_1", "share_of_atoms": 0.333, "formation_energy_eV_per_atom": -1.657, "structure_is_from": "our own calculations"}], "energy_above_that_mixture_meV_per_atom": -7}, "structure": {"cell": {"a": 6.306, "b": 12.467, "c": 7.968}, "sites": [["Na", "4a", 0, 0, 0.25], ["Mo", "4e", 0.25, 0.25, 0], ["H", "8l", 0.2157, 0.6189, 0], ["F", "8l", 0.045, 0.7117, 0], ["F", "8l", 0.1872, 0.9397, 0], ["F", "16m", 0.2064, 0.1487, 0.1704]], "relaxed_in": "r²SCAN+U (U = 2.7 eV on Mo)", "before_relaxation": {"source": "a calculated one from the Open Quantum Materials Database", "space_group": "Cccm", "cell": {"a": 5.982, "b": 12.184, "c": 7.405}, "sites": [["Na", "4a", 0, 0, 0.25], ["Mo", "4e", 0.25, 0.25, 0], ["H", "8l", 0.1974, 0.6138, 0], ["F", "8l", 0.0631, 0.7144, 0], ["F", "8l", 0.2129, 0.9531, 0], ["F", "16m", 0.2182, 0.1449, 0.1847]]}}, "notes_on_the_results": {"notes": ["DFT reaches this structure both by itself and after a learned potential has taken the relaxation's first steps. No distortion of lower symmetry was looked for, except any that an order of spins or orbitals brings, so the crystal may be unstable against one.", "The lowest orders that were compared lie within 1 meV per magnetic atom of each other, so in this method the crystal would order only below about 10 K, if at all, unless other pairs of spins couple more strongly.", "Through its 8 F, Na shares edges with 2 Na, and corners with 4 Mo. Through its 6 F, Mo shares corners with 4 Na.", "The relaxed crystal is itself among the listed phases, one from OQMD.", "The magnetic order is undecided, since the lowest states are too close to rank with confidence.", "The gap depends on the order: in r²SCAN+U and on the same k-points, another state, with a net moment of 1.0 μB per formula unit, has a gap that is 0.08 eV narrower.", "Occupations of the d shells' natural orbitals, out of 1 for each spin, with U = 2.7 eV on Mo: Mo, majority 0.97, 0.34, 0.33, 0.28 × 2 and minority 0.33, 0.32, 0.25 × 2, 0.20.", "The electrons with a U may settle in several states, and this is the lowest that a search found in this cell.", "The band gap is direct, at the zone-boundary point k = (0.5, 0.5, 0.5). The valence bands are as high at the zone-boundary point k = (0.5, 0.5, 0), to within 0.01 eV. Here k is in the reciprocal axes of the conventional cell."]}, "run_times": {"relaxation_and_ground_state": ["The learned potential PET-MAD, first guess at the structure, which DFT may not use (24 atoms): 9 s on 4 vCPUs (AMD EPYC).", "r²SCAN+U single point, 11 runs (24 atoms): from 12 s (24 k-points, light settings) to 55 s (36 k-points, spin-polarised) on 4 vCPUs (Intel Xeon), summing to 4.8 min.", "r²SCAN+U single point, 14 runs (spin-polarised): from 8 s (24 atoms, 72 k-points, light settings) to 44 s (48 atoms, 54 k-points, light settings) on 16 vCPUs, summing to 4.5 min.", "r²SCAN+U search for the lowest filling of the orbitals, 3 runs (24 atoms, 12 k-points, spin-polarised, light settings): 29 s to 6.2 min each on 4 vCPUs (Intel Xeon), summing to 11 min.", "r²SCAN+U relaxation, 3 runs (24 atoms, spin-polarised): from 10 s (24 k-points, 7 steps) to 28 s (36 k-points, 7 steps) on 16 vCPUs, summing to 52 s.", "r²SCAN+U single point with band energies, 2 runs (24 atoms, 144 k-points, spin-polarised): 21 s (bands at 77 k-points) and 44 s (bands at 65 k-points) on 16 vCPUs.", "Together these used 2.8 vCPU-hours."]}}